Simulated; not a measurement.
{"formula": "Ba7AuSb2O2", "space_group": "I4/mmm", "property": "orbital make-up of the electronic states", "method": {"name": "r²SCAN+rVV10, with Löwdin's projections of the states", "program": "our DFT code", "known_error": "In our tests on 61 crystals, our DFT code and VASP agreed within 0.05 eV on a centre and 1 point on a share nine times in ten, but another choice of orbitals often changes a share by 10 to 60% of itself, and typically moves a centre by 0.1 eV, or by 0.3 for an early metal's d and 0.7 for a metal's p."}, "notes": ["Our DFT code projects the states on free atoms' orbitals, made orthogonal by Löwdin's method, and our own script averages over energy, so counts and shares are approximate.", "A shell's centre is the mean energy of the middle 80% of its filled states, over all its element's atoms, and its marks are the means around their 10% and 90% points. Its count includes its share of the bonds, so a formally empty shell has one too.", "What a shell has below the lowest energy that is counted, as in the 2s bands of N, O and F, is left out, so its count can be short.", "Energies are from the Fermi level, and states are counted down to −12 eV, or −17 for Ba 5p and Sb 5s. A shell may have gaps between its marks, so its centre is a mean and needn't be a level. Weight in a distant band can pull a mark far out, and the centre too.", "Densities of states are of both spins, and are converged to about 5%, except beside narrow peaks and in dips. Those at the Fermi level are averaged over about 0.1 eV, so beside a steep edge they take in its tail.", "The rest of the states lies in shells that aren't named, such as most elements' outer s, or in no orbital, as between the atoms. Most metals' empty p shells aren't projected on, so their neighbours' counts and shares take in part of that weight.", "The empty d shell of Ba is projected on for the shares, and not for the counts.", "The d shell of Ba is wide enough to take in part of the neighbours' states, so its weight at the Fermi level can be too high.", "These states are calculated without spin–orbit coupling, which would split Au 5d, Ba 5p and Sb 5p.", "The remaining notes are on the crystal's structure and ground state.", "r²SCAN+rVV10 can give a metal moments that are too large, or that the real one lacks, and can choose the wrong order."], "caution": "The crystal's structure or ground state is in some doubt; see the notes after the results.", "structure": {"cell": {"a": 5.297, "c": 28.706}, "sites": [["Ba", "2a", 0, 0, 0], ["Ba", "4e", 0, 0, 0.1995], ["Ba", "8g", 0, 0.5, 0.0932], ["Au", "2b", 0, 0, 0.5], ["Sb", "4e", 0, 0, 0.3217], ["O", "4e", 0, 0, 0.0959]], "relaxed_in": "r²SCAN+rVV10", "starting_structure": "a calculated one from the Alexandria database"}, "values": {"filled_shells": {"Ba 5p": {"electrons_per_atom": 5.9, "centre_eV": -14.39, "lower_mark_eV": -14.9, "upper_mark_eV": -13.8}, "Au 5d": {"electrons_per_atom": 9.8, "centre_eV": -4.0, "lower_mark_eV": -4.1, "upper_mark_eV": -3.9}, "Sb 5s": {"electrons_per_atom": 1.8, "centre_eV": -8.86, "lower_mark_eV": -9.0, "upper_mark_eV": -8.8}, "Sb 5p": {"electrons_per_atom": 4.8, "centre_eV": -2.05, "lower_mark_eV": -2.6, "upper_mark_eV": -1.7}, "O 2p": {"electrons_per_atom": 5.3, "centre_eV": -4.03, "lower_mark_eV": -4.6, "upper_mark_eV": -3.3}}, "states_at_the_fermi_level_per_eV_per_atom": 0.1, "mean_states_per_eV_per_atom_in_ranges_from_the_fermi_level": {"−1.5 to 0 eV": 0.17, "−0.3 to 0 eV": 0.28, "0 to 0.3 eV": 0.14, "0 to 1.5 eV": 0.69}, "shares_at_the_fermi_level_percent": {"Ba 5d": 85, "Sb 5p": 3, "Au 5d": 1, "the rest": 10}, "states_at_the_fermi_level_per_eV_per_atom_of_its_element": {"Ba 5d": 0.15, "Au 5d": 0.013, "Sb 5s": 0.001, "Sb 5p": 0.016, "O 2p": 0.001}}, "ground_state": {"method": "r²SCAN+rVV10", "program": "our DFT code", "energy_above_hull_meV_per_atom": 49, "magnetic_order": "antiferromagnetic"}, "notes_on_the_results": {"notes": ["Within 1.5 eV of the Fermi level the density of states, per eV and atom and averaged over about 0.1 eV, is highest (0.96) at +1.45 eV. Unaveraged, it is under 0.002, as in a gap or a very light band, from about −1.51 to −1.06 eV.", "The remaining notes are on the crystal's structure and ground state.", "The ground state's bands, in r²SCAN+rVV10, touch or overlap only slightly, and that functional can close a real gap."]}, "run_times": {"this_property": ["Our DFT code, r²SCAN+rVV10 single point with density of states, 2 runs (24 atoms, 196 k-points, 1,183-point k-mesh for the density of states, spin-polarised): 10 to 12 min each on 16 vCPUs.", "Of these, the runs added for the analysis of the shells (methods run: r²SCAN+rVV10) used 2.7 vCPU-hours.", "Of these, the runs added for the analysis of the Fermi level (methods run: r²SCAN+rVV10) used 3.1 vCPU-hours.", "A calculation may also rest on runs that weren't added for it."]}}